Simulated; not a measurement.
{"formula": "ScVO3", "space_group": "R-3", "property": "magnetocrystalline anisotropy and orbital moments", "method": {"name": "r²SCAN with spin–orbit coupling, in the projected form, by second variation", "program": "dft", "known_error": "Our tests hardly cover such a crystal, and so don't give its error. r²SCAN has no unique form for spins that can tilt. On 60 random magnets with small cells, in the DFT code but with older PAW data and coarser k-meshes, the spin–orbit part in its multicollinear form, which we trust less, differed from the projected form's by a median of 21%, and had the other sign for 6. In the projected form, second variation came within 10% of self-consistent runs for 56 of the 58 of those that had both."}, "notes": ["These values belong to the calculated collinear order, which may well not be the real one, and another order would have others.", "The anisotropy is for 0 K, and includes the dipolar energy. We haven't tested the orbital moments against measurements.", "The remaining notes are on the crystal's structure and ground state.", "In our tests on oxides, the gap in r²SCAN with a U missed measured ones by 0.5 eV on average, and was about as often too wide as too narrow.", "r²SCAN+U can choose the wrong magnetic order, or give one to a crystal that really has none."], "caution": "Some of these results are doubtful; see the notes after them.", "values": {"anisotropy_constant_MJ_per_m3": -0.35, "anisotropy_energy_meV_per_magnetic_atom": -0.12, "easy_plane_at_right_angles_to": "c", "direction_is_clear_of_the_known_error": null, "field_that_turns_it_out_of_the_plane_T": 2.1, "spin_magnetisation_T": 0.43, "orbital_moments_μB": {"spins along c": {"V": -0.025}, "spins along a": {"V": -0.036}}}, "structure": {"cell": {"a": 5.197, "c": 14.026}, "sites": [["Sc", "6c", 0, 0, 0.1405], ["V", "6c", 0, 0, 0.3491], ["O", "18f", 0.0092, 0.3042, 0.2522]], "relaxed_in": "r²SCAN+U (U = 1 eV on V)", "starting_structure": "a calculated one from the Alexandria database"}, "ground_state": {"method": "r²SCAN+U", "program": "dft", "energy_above_hull_meV_per_atom": 46, "magnetic_order": "ferromagnetic", "kind_of_order_is_decided_in_this_method": false}, "notes_on_the_results": {"notes": ["These values may be far off, even in sign, since it is an insulator whose V has 2 of one spin's d orbitals, and none of the other's, over 80% full.", "Spin–orbit coupling is added to the collinear state by second variation. In r²SCAN the spin moments within atomic spheres are Sc 0.03, V 1.52 μB. This calculation leaves out the U, so its moments and gap differ from the ground state's. Without spin–orbit coupling, and on a rough k-mesh, the gap is about 0.5 eV.", "The spins come out lying in the plane at right angles to c. Along c they cost 0.119 meV per magnetic atom more, so K = −0.348 MJ/m³. In our tests on insulators semilocal functionals have missed by as much as this K, so which direction is easiest is in some doubt.", "In meV per magnetic atom, the energy along a less that along c is made of −0.107 from spin–orbit coupling in second variation and −0.011 from the dipolar fields between the atoms (without a sample's shape). Half the change in each element's spin–orbit energy is Sc +0.002, V −0.104, O −0.005. That splits what two elements cause together equally between them, and would add up to the first part if second order were exact.", "Orbital moments are means over a site's atoms, projected on orthogonalised (Löwdin) atomic orbitals, in second variation, and positive where parallel to the atom's spin.", "As a magnet it has no easy axis, and so no magnetic hardness.", "The dipolar part is summed over the spin density of the run without spin–orbit coupling. It leaves out each atom's field on itself, taking an atom to be all the points that lie nearest to it. With touching spheres as the atoms, it would be −0.013 meV per magnetic atom, in place of −0.011.", "In its projected form, r²SCAN sees the spin density only along the direction that is being tested, so a tilt of the spins away from that direction has no exchange field.", "The finest k-mesh has 1,568 points, with a smearing of 0.05 eV. The directions are compared by their free energies at that smearing. The PAW data and the cutoff, of 594 eV, are the defaults of the DFT code.", "The remaining notes are on the crystal's structure and ground state.", "Another structure of this formula, one from the Materials Project in space group Pnma, lies 11 meV per atom below the crystal.", "The magnetic order is undecided, since the lowest states are too close to rank with confidence.", "The gap depends on the order: in r²SCAN+U and on the same k-points, another state, with opposed spins and no net moment, has a gap that is 0.26 eV wider."]}, "run_times": {"this_property": ["r²SCAN single point, 2 runs (10 atoms, spin-polarised): 18 s (196 k-points) and 19 s (98 k-points) on 4 vCPUs (Intel Xeon).", "NumPy and SciPy, dipolar sum over the spin density: 29 s on 4 vCPUs (Intel Xeon).", "r²SCAN single point with force-theorem magnetic anisotropy, continued from the converged state (10 atoms, 196 k-points, 1,568-point k-mesh for the non-self-consistent bands, spin-polarised): 4.2 min on 4 vCPUs (Intel Xeon).", "Together these used 21 vCPU-minutes."]}}